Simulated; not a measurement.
{"material": "amorphous AlN", "defect": "Cl in place of N", "method": "These results are calculated by density functional theory, in the hybrid HSE06 unless a key names another functional. The film is modelled by 6 periodic cells, with no surface, which were chosen from 12 for a low energy and a wide gap. First the learned potential PET-MAD-S 1.6 quenched them from the melt at about 100 K/ps, with springs to keep hot anions from pairing. r²SCAN then aged each by keeping whichever of over 100 local disturbances lowered it, and r²SCAN+rVV10 relaxed it to zero stress. Plain r²SCAN then relaxed its atoms once more. Each site is a random N atom of a cell. The film only relaxes about the defect, and isn't melted or annealed with it, so an impurity that was there during growth may be bonded otherwise. Our plane-wave PAW DFT code relaxed each charge at fixed volume and spin, first in r²SCAN (500 eV) from distorted starts and from the neighbouring charges' structures, and then in HSE06 (450 eV) from the best of those, at the k-point (¼, ¼, ¼), with Γ too for the band edges. Spin–orbit coupling and zero-point motion are left out. Charged cells have Kumagai and Oba's correction, and vertical levels that of Gake et al., both in our own code, with the film's dielectric constants from perturbation theory in r²SCAN, at Γ in one to three of its cells.", "known_error": "In our tests, mostly on vacancies, H and main-group guests in oxides and nitrides, a site's thermodynamic level in HSE06 moved by 0.05 eV in VASP at the same structures (root mean square), by 0.2 in a cell four times as large, and by 0.2 with 60% more starts, which moved a mean of six sites by 0.1. Most hardly moved, and a few by 1 eV or more. Those starts moved HSE06's vertical levels by 0.4 eV, and formation energies in both HSE06 and r²SCAN by 0.2, apart from two sites in Si₃N₄. Where we compared them, HSE06's gaps of such cells lay from about 1.5 eV under measured ones (SiO₂ and AlN) to about 1 over (Nb₂O₅), so whether a level near an edge is in a real film's gap isn't settled.", "check_against_measurements": "We found no measured level of an identified defect in an amorphous nitride. In HSE06, eleven vertical levels in amorphous oxides were 0.9 eV from measured absorption, photoemission and detrapping energies (root mean square), which misses our bar of 0.6, though an absorption also has the attraction that these leave out. The error in a change was 1.2 eV, against 2.1 for predicting none. HSE06's thermodynamic levels in two silicate glasses failed against redox potentials in melts: under 80% of pairs were in order, and changes were worse than predicting none. A melt compensates each charge and these cells don't, and the errors follow the defect's charge, by about 1 eV for each unit.", "definitions": "A level is the Fermi level at which two relaxed charges are equal in energy, whatever barrier lies between them. A vertical level keeps the atoms of its first charge, and has no attraction between electron and hole. Each method's edges are its own highest filled and lowest empty levels of the same cell with nothing added. They can be tail states, and they and the film's own traps can lie on the miscoordinated atoms that a fast quench leaves. U is the level at which a charge gains an electron less that at which it loses one. It is given only at sites where every carrier is on or beside the defect, so its mean needn't be the difference of the mean levels. A carrier counts as spread if under about half of it lies in a sphere of 15 atoms' volume. So small a cell can't hold a shallow, hydrogen-like state. A state with no unpaired electron is spin-restricted. Each method has its own state of each charge, which is the lowest that it found, except that one with a spread carrier has to be 0.7 eV lower to count, and one with a carrier trapped elsewhere 0.5 eV. Charges that weren't tried can be lower, as the film itself can trap further carriers. A bond is any contact within 0.45 Å of the covalent radii's sum that no third atom bridges at over 80°. Formation energies have the Fermi level at the method's own valence edge, and exchange atoms with Cl₂ molecules and N₂ molecules. They leave out what the glass itself gained, where undoing the defect shows a gain. An atom's spin or share is that in its Voronoi cell.", "charges_tried": ["+2", "+1", "0", "−1"], "site": "1 of 6", "place_angstrom": [2.27, 2.5, 10.09], "bonds_of_the_N_that_was_there_in_r2scan": "Al at 1.85, Al at 1.89, Al at 1.92, Al at 1.93 Å", "the_host_cells_atoms_by_number_of_bonds_in_r2scan": {"Al": {"3": 3, "4": 49, "5": 2}, "N": {"3": 2, "4": 51, "5": 1}}, "structure_before_relaxing_made_from_the_r2scan_host": {"lattice_angstrom": [[10.972, -0.127, -0.09], [-0.129, 10.337, -0.141], [-0.092, -0.14, 10.443]], "positions_angstrom": {"Al1": [5.47, 5.63, 4.34], "Al2": [7.01, 1.34, 4.86], "Al3": [6.74, 2.03, 1.72], "Al4": [10.19, 6.32, 4.29], "Al5": [3.84, 8.6, 9.27], "Al6": [10.75, 4.83, 9.37], "Al7": [0.8, 8.57, 9.4], "Al8": [9.38, 4.44, 1.67], "Al9": [1.65, 6.93, 5.14], "Al10": [2.84, 5.23, 2.66], "Al11": [7.05, 6.81, 0.55], "Al12": [7.99, 4.62, 7.83], "Al13": [0.64, 9.15, 3.95], "Al14": [5.4, 4.92, 1.94], "Al15": [9.89, 7.21, 7.39], "Al16": [7.62, 1.52, 7.86], "Al17": [5.3, 0.27, 7.46], "Al18": [8.82, 9.22, 3.79], "Al19": [3.38, 9.88, 4.87], "Al20": [5.1, 5.78, 8.97], "Al21": [0.51, 3.76, 3.93], "Al22": [2.85, 6.71, 0.05], "Al23": [0.71, 2.56, 0.64], "Al24": [5.67, 0.58, 10.02], "Al25": [2.01, 1.23, 3.03], "Al26": [10.78, 9.93, 0.9], "Al27": [3.81, 2.55, 0.87], "Al28": [4.61, 7.52, 6.63], "Al29": [10.83, 4.55, 6.49], "Al30": [7.0, 8.49, 8.48], "Al31": [8.34, 4.03, 4.35], "Al32": [1.98, 2.13, 6.27], "Al33": [9.34, 7.15, -0.18], "Al34": [4.79, 7.89, 2.25], "Al35": [5.08, 0.34, 2.57], "Al36": [6.36, 3.67, 9.68], "Al37": [7.57, 9.3, 1.2], "Al38": [2.52, 3.76, 8.76], "Al39": [2.58, 9.75, 1.14], "Al40": [0.64, 7.19, 1.79], "Al41": [4.37, 2.76, 3.86], "Al42": [7.81, 6.54, 2.83], "Al43": [3.14, 4.66, 5.68], "Al44": [10.6, 0.41, 8.47], "Al45": [9.1, 2.41, 10.29], "Al46": [0.74, 9.64, 6.51], "Al47": [8.67, 9.6, 6.28], "Al48": [2.26, 6.15, 7.94], "Al49": [7.73, 6.75, 5.73], "Al50": [2.4, 0.83, 9.16], "Al51": [5.85, 8.85, 4.79], "Al52": [9.99, 1.54, 5.62], "Al53": [9.47, 1.6, 2.7], "Al54": [5.18, 3.38, 6.76], "N55": [8.71, 6.1, 1.23], "N56": [3.77, 8.3, 0.71], "N57": [3.51, 0.99, 1.84], "N58": [4.13, 0.13, 9.01], "N59": [1.88, 8.89, 5.3], "N60": [8.19, 7.98, 7.05], "N61": [5.94, 7.04, 5.39], "N62": [6.19, 1.79, 6.59], "N63": [10.28, 0.98, 10.23], "N64": [6.8, 0.02, 8.61], "N65": [6.06, 4.54, 7.99], "N66": [1.33, 0.89, 7.56], "N67": [0.32, 3.02, 5.7], "N68": [9.24, 0.91, 7.22], "N69": [8.5, 4.9, 6.07], "N70": [7.76, 8.08, 10.09], "N71": [6.0, 5.39, 0.2], "N72": [1.4, 10.07, 10.19], "N73": [8.68, 7.36, 4.2], "N74": [1.93, 4.93, 4.28], "N75": [0.96, 4.72, 8.14], "N76": [0.52, 7.38, 3.55], "N77": [1.17, 9.91, 2.4], "N78": [2.24, 7.64, 8.94], "N79": [10.5, 3.85, 0.26], "N80": [7.4, 9.87, 4.85], "N81": [2.93, 1.44, 4.68], "N82": [0.0, 6.48, 6.11], "N83": [4.41, 6.22, 2.89], "N84": [6.92, 4.95, 3.31], "N85": [10.84, 8.04, 0.34], "N86": [8.68, 2.14, 4.41], "N87": [3.38, 5.31, 9.24], "N88": [8.44, 2.71, 1.56], "N89": [4.63, 9.35, 6.15], "N90": [3.94, 3.73, 2.26], "N91": [9.92, 4.64, 3.47], "N92": [5.26, 7.59, 8.43], "N93": [9.4, 5.9, 8.72], "N94": [4.79, 4.11, 5.09], "N95": [5.9, 1.79, 3.42], "N96": [3.23, 3.27, 7.09], "N97": [8.01, 3.02, 8.94], "N98": [3.1, 6.41, 6.32], "N99": [10.26, 9.9, 5.0], "N100": [9.12, 10.03, 2.12], "N101": [0.51, 2.34, 2.6], "N102": [4.54, 9.26, 3.49], "N103": [6.39, 0.22, 1.23], "N104": [1.79, 5.93, 1.28], "N105": [6.67, 7.82, 2.07], "N106": [5.6, 2.51, 0.18], "N107": [10.71, 8.84, 7.85], "Cl108": [2.27, 2.5, 10.09]}}, "gap_in_hse06_ev": 3.72, "gap_in_r2scan_ev": 2.96, "levels": [{"charges": "+2/+1", "above_valence_edge_in_hse06_ev": 3.13, "below_conduction_edge_in_hse06_ev": 0.59, "above_valence_edge_in_r2scan_ev": 2.48, "notes_on_hse06": ["Here the spin changes on the atoms beside the Cl, and hardly on the Cl itself."]}, {"charges": "+1/0", "above_valence_edge_in_hse06_ev": 2.64, "below_conduction_edge_in_hse06_ev": 1.08, "above_valence_edge_in_r2scan_ev": 2.15, "notes_on_hse06": ["Here the spin changes on the atoms beside the Cl, and hardly on the Cl itself."]}, {"charges": "0/−1", "above_valence_edge_in_hse06_ev": 3.27, "below_conduction_edge_in_hse06_ev": 0.45, "above_valence_edge_in_r2scan_ev": 2.59, "notes_on_hse06": ["Here a carrier lies mainly on the film's atoms beyond the defect's first neighbours at charge −1, in a trap that the film has anyway or that the defect made."]}, {"charges": "+2/0", "above_valence_edge_in_hse06_ev": 2.89, "below_conduction_edge_in_hse06_ev": 0.84, "above_valence_edge_in_r2scan_ev": 2.32}], "vertical_levels": [{"from_charge": "+1", "to_charge": "+2", "above_valence_edge_in_hse06_ev": 1.77, "below_conduction_edge_in_hse06_ev": 1.96}], "u_by_charge_in_hse06_ev": {"+1": -0.49}, "states_in_hse06": [{"charge": "+2", "unpaired_electrons": 0, "lowest_of_the_charges_tried_at_fermi_levels": "below 2.89 eV", "formation_energy_in_hse06_ev": -0.63, "formation_energy_in_r2scan_ev": 0.72, "correction_included_in_hse06_ev": 0.96, "bonds_of_the_added_Cl": "Al at 2.21, Al at 2.27, Al at 2.32, Al at 2.46 Å", "unpaired_electrons_tried_in_either_method": [0], "starts": {"HSE06": 1, "r²SCAN": 9}, "largest_force_ev_per_angstrom": 0.013, "relaxed_positions_of_atoms_that_moved_over_0.15_angstrom": {"Al23": [0.37, 2.49, 0.89], "Al27": [4.11, 2.47, 1.09], "Al38": [2.56, 4.0, 8.44], "Al48": [2.18, 6.32, 7.84], "Al50": [2.44, 0.48, 8.9]}}, {"charge": "+1", "unpaired_electrons": 1, "carriers": "on or beside the defect", "formation_energy_in_hse06_ev": 2.5, "formation_energy_in_r2scan_ev": 3.2, "correction_included_in_hse06_ev": 0.29, "bonds_of_the_added_Cl": "Al at 2.14, Al at 2.25, Al at 2.33, Al at 2.50 Å", "atoms_with_most_spin": [{"atom": "Al23", "spin": 0.37, "from_the_added_atom_angstrom": 2.5, "bonds": "N at 1.85, N at 1.89, N at 2.02, Cl at 2.50 Å"}, {"atom": "Al25", "spin": 0.12, "from_the_added_atom_angstrom": 3.8, "bonds": "N at 1.88, N at 1.92, N at 1.97, N at 1.99 Å"}, {"atom": "N101", "spin": 0.12, "from_the_added_atom_angstrom": 4.1, "bonds": "Al at 1.89, Al at 1.89, Al at 1.92, Al at 1.97 Å"}], "other_minima": [{"uncorrected_energy_over_this_in_hse06_ev": -0.38, "unpaired_electrons": 1, "carriers": "some trapped elsewhere in the film"}], "unpaired_electrons_tried_in_either_method": [1], "starts": {"HSE06": 2, "r²SCAN": 14}, "largest_force_ev_per_angstrom": 0.009, "relaxed_positions_of_atoms_that_moved_over_0.15_angstrom": {"Al6": [10.87, 4.84, 9.51], "Al23": [0.47, 2.49, 1.07], "Al27": [4.05, 2.46, 1.04], "Al38": [2.6, 4.0, 8.4], "Al48": [2.18, 6.31, 7.82], "Al50": [2.47, 0.5, 8.87], "Al53": [9.37, 1.57, 2.84], "N87": [3.4, 5.41, 9.12], "N96": [3.25, 3.28, 6.92], "N101": [0.24, 2.24, 2.92], "Cl108": [2.33, 2.55, 9.95]}}, {"charge": "0", "unpaired_electrons": 0, "carriers": "on or beside the defect", "lowest_of_the_charges_tried_at_fermi_levels": "above 2.89 eV and below 3.27 eV", "formation_energy_in_hse06_ev": 5.14, "formation_energy_in_r2scan_ev": 5.35, "bonds_of_the_added_Cl": "Al at 2.09, Al at 2.24, Al at 2.55 Å", "shortest_new_or_shortened_unbridged_contacts_between_the_films_cations": ["Al38–Al50 at 2.69 Å"], "other_minima": [{"uncorrected_energy_over_this_in_hse06_ev": -0.13, "unpaired_electrons": 0, "carriers": "some trapped elsewhere in the film"}, {"uncorrected_energy_over_this_in_hse06_ev": 0.48, "unpaired_electrons": 2, "carriers": "some trapped elsewhere in the film"}], "unpaired_electrons_tried_in_either_method": [0, 2], "starts": {"HSE06": 3, "r²SCAN": 30}, "largest_force_ev_per_angstrom": 0.032, "relaxed_positions_of_atoms_that_moved_over_0.15_angstrom": {"Al23": [0.27, 2.46, 0.93], "Al26": [10.64, 9.9, 0.95], "Al38": [2.65, 3.61, 8.67], "Al39": [2.56, 9.83, 1.01], "Al40": [0.74, 7.4, 1.83], "Al45": [8.93, 2.38, 10.31], "Al50": [2.55, 0.94, 9.0], "Al53": [9.36, 1.56, 2.83], "N63": [10.15, 0.93, 10.29], "N72": [1.42, 10.23, 10.04], "N79": [10.29, 3.83, 0.29], "N90": [4.13, 3.75, 2.27], "N96": [3.23, 3.33, 6.93], "N101": [0.33, 2.21, 2.78], "N104": [1.89, 6.16, 1.36], "Cl108": [1.9, 3.47, 11.1]}}, {"charge": "−1", "unpaired_electrons": 1, "carriers": "some trapped elsewhere in the film", "lowest_of_the_charges_tried_at_fermi_levels": "above 3.27 eV", "formation_energy_in_hse06_ev": 8.42, "formation_energy_in_r2scan_ev": 7.95, "correction_included_in_hse06_ev": 0.05, "bonds_of_the_added_Cl": "Al at 2.09, Al at 2.24, Al at 2.56 Å", "shortest_new_or_shortened_unbridged_contacts_between_the_films_cations": ["Al38–Al50 at 2.71 Å"], "atoms_with_most_spin": [{"atom": "Al29", "spin": 0.3, "from_the_added_atom_angstrom": 4.9, "bonds": "N at 1.89, N at 1.90, N at 1.92 Å"}, {"atom": "Al6", "spin": 0.16, "from_the_added_atom_angstrom": 3.2, "bonds": "N at 1.80, N at 1.82, N at 1.84 Å"}, {"atom": "Al12", "spin": 0.1, "from_the_added_atom_angstrom": 5.9, "bonds": "N at 1.84, N at 1.98, N at 2.01, N at 2.13 Å"}], "unpaired_electrons_tried_in_either_method": [1], "starts": {"HSE06": 3, "r²SCAN": 33}, "largest_force_ev_per_angstrom": 0.012, "relaxed_positions_of_atoms_that_moved_over_0.15_angstrom": {"Al6": [10.55, 4.58, 9.18], "Al23": [0.26, 2.46, 0.91], "Al29": [10.92, 4.41, 6.63], "Al38": [2.68, 3.63, 8.7], "Al40": [0.71, 7.35, 1.85], "Al45": [8.91, 2.35, 10.31], "Al50": [2.55, 0.94, 9.02], "Al53": [9.37, 1.57, 2.84], "N63": [10.15, 0.92, 10.29], "N69": [8.22, 5.0, 5.98], "N72": [1.41, 10.22, 10.06], "N75": [1.08, 4.65, 8.23], "N79": [10.27, 3.82, 0.25], "N90": [4.12, 3.75, 2.28], "N101": [0.33, 2.22, 2.76], "N104": [1.94, 6.2, 1.42], "Cl108": [1.88, 3.51, 11.12]}}]}